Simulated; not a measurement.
{"formula": "CrNi14Pt", "space_group": "P4/mmm", "property": "plasma frequency and Fermi velocity", "method": {"name": "r²SCAN", "program": "The DFT code and BoltzTraP2 26.3.1", "known_error": "In our tests on 28 metals, its plasma frequencies missed the measured ones by 13% in the median and were mostly too high, most of all in the magnets Fe and FeSn, at 1.7 and 2.6 times the measured."}, "notes": ["BoltzTraP2 interpolated the bands from 4914 irreducible k-points. The sums over the Fermi surface are at 300 K, without spin–orbit coupling. The plasma frequency is Drude's, unscreened. All electrons are taken to have one mean free path λ, which isn't calculated. Correlations that make electrons heavier are left out.", "These are the figures of the magnetic order that is given, and can change much with that order.", "The remaining notes are on the crystal's structure and ground state.", "r²SCAN puts the magnetic metals Cr, Fe and Co too low in energy beside many of their compounds, so one that has been made can seem unstable, most of all where that element is among its competing phases.", "r²SCAN can give a metal moments that are too large, or that the real one lacks, and can choose the wrong order."], "values": {"plasma_frequency_eV": 4.53, "rms_fermi_velocity_1e5_m_per_s": 2.75, "resistivity_times_mean_free_path_1e-16_ohm_m2": 8.12, "lowest_plasma_frequency_eV": 4.39, "highest_plasma_frequency_eV": 4.61, "resistivity_times_mean_free_path_along_best_axis_1e-16_ohm_m2": 7.84, "resistivity_times_mean_free_path_along_worst_axis_1e-16_ohm_m2": 8.73, "spin_polarisation_of_current_percent": 25}, "structure": {"cell": {"a": 5.002, "c": 7.078}, "sites": [["Cr", "1a", 0, 0, 0], ["Ni", "1b", 0, 0, 0.5], ["Ni", "1d", 0.5, 0.5, 0.5], ["Ni", "2e", 0, 0.5, 0.5], ["Ni", "2f", 0, 0.5, 0], ["Ni", "8r", 0.2488, 0.2488, 0.2592], ["Pt", "1c", 0.5, 0.5, 0]], "relaxed_in": "r²SCAN", "starting_structure": "a calculated one from the Alexandria database"}, "ground_state": {"method": "r²SCAN", "program": "dft", "energy_above_hull_meV_per_atom": 64, "magnetic_order": "ferromagnetic"}, "notes_on_the_results": {"notes": ["The plasma frequency is 4.61 eV in the ab plane and 4.39 along c, with a root mean square of 4.53.", "The resistivity times λ is 7.84 × 10⁻¹⁶ Ω m² in the ab plane and 8.73 along c, with a harmonic mean of 8.12.", "The mean plasma frequency is 3.58 eV for the majority spin and 2.79 eV for the minority spin, which add in squares. In these sums the two spins have 0.25 and 0.91 states per eV and atom, with root-mean-square velocities of 4.65 and 1.91 × 10⁵ m/s. With one relaxation time, the current's spin polarisation is 25%, in favour of the majority spin."]}, "run_times": {"this_property": ["r²SCAN single point with band energies, 45 runs (16 atoms, 1,210 k-points, spin-polarised): from 71 s (bands at 160 k-points) to 3.6 min (bands at 246 k-points) on 16 vCPUs (Intel Xeon), summing to 92 min.", "BoltzTraP2, band interpolation and Boltzmann transport, 5 runs (16 atoms): from 11 s (32 bands, 50 irreducible k-points) to 33 s (35 bands, 1,810 irreducible k-points) on 4 vCPUs (AMD EPYC), summing to 88 s.", "BoltzTraP2, band interpolation and Boltzmann transport (16 atoms, 35 bands, 4,914 irreducible k-points): 2.4 min on 32 vCPUs (Intel Xeon).", "Together these used 26 vCPU-hours."]}}